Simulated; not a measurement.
{"formula": "Ca2CoSi", "space_group": "R3m", "property": "one free layer's structure and bands, and the energy to peel it off the crystal", "method": {"name": "r²SCAN+rVV10", "program": "dft", "known_error": "Layers with moments or a Hubbard U are all but untested against measurement, and in our tests of r²SCAN+rVV10 on others its exfoliation energies lay within the wide scatter of measurements for three crystals and 35% under the one measurement for a fourth, and of gapless layers only graphene has been compared, whose work function it put 0.3 eV too low."}, "notes": ["Energies are for each Å² that the layer has in the crystal.", "The layer's values leave out spin–orbit coupling.", "The free layer keeps the order of spins that it has within the crystal, and no other was tried.", "r²SCAN can give a metal moments that the real one lacks, so the layer's may be false, and so may the bands that it has with them.", "The crystal's spins or orbitals distort it. The bulk structure given here averages that out, but the layer keeps it, and its strain and contacts are counted from the distorted crystal.", "The layer was relaxed with about 14 Å of vacuum between its images, keeping its symmetry, and wasn't tested for distortions or unstable vibrations. Its cell is converged to about 0.3% by its stress, with any steps made between relaxations in fixed cells.", "The space group and the ground state are the bulk crystal's, as are the sizes of the errors in the later notes, though their warnings about the method hold for the layer too.", "The remaining notes are on the crystal's structure and ground state.", "r²SCAN puts the magnetic metals Cr, Fe and Co too low in energy beside many of their compounds, so one that has been made can seem unstable, most of all where that element is among its competing phases."], "caution": "Some of these results are doubtful; see the notes after them.", "structure": {"free_layer": {"layer_group_in_its_standard_setting": "p-6m2", "cell": {"a": 4.018, "b": 6.971, "gamma": 90.0}, "columns": ["element", "x", "y", "height_Å", "moment_within_its_sphere_μB"], "atoms": [["Ca", 0.0, 0.0013, -1.843, -0.01], ["Ca", 0.5, 0.5013, -1.843, 0.01], ["Ca", 0.0, 0.0013, 1.843, -0.01], ["Ca", 0.5, 0.5013, 1.843, 0.01], ["Co", 0.0, 0.6667, 0.0, -0.78], ["Co", 0.5, 0.1667, 0.0, 0.78], ["Si", 0.0, 0.3341, 0.0, -0.01], ["Si", 0.5, 0.8341, 0.0, 0.01]], "relaxed_in": "r²SCAN+rVV10"}, "bulk_crystal": {"cell": {"a": 3.949, "c": 22.751}, "sites": [["Ca", "3a", 0, 0, 0], ["Ca", "3a", 0, 0, 0.1737], ["Co", "3a", 0, 0, 0.4203], ["Si", "3a", 0, 0, 0.7536]], "relaxed_in": "r²SCAN+rVV10", "starting_structure": "a calculated one from the Alexandria database"}}, "values": {"exfoliation_energy_meV_per_Å2": 54.5, "exfoliation_energy_meV_per_atom": 184, "layer_band_gap_eV": 0.0, "layer_states_at_fermi_level_per_eV_per_atom": 0.88, "layer_work_function_eV": 3.05, "layer_magnetic_order": "antiferromagnetic", "layer_thickness_between_outermost_nuclei_Å": 3.69, "layer_strain_when_freed_percent": {"least": 1.5, "greatest": 2.2}, "layer_spacing_in_the_crystal_Å": 7.58, "shortest_contact_between_layers_Å": 4.28}, "ground_state": {"method": "r²SCAN+rVV10", "program": "dft", "energy_above_hull_meV_per_atom": 159, "magnetic_order": "antiferromagnetic"}, "notes_on_the_results": {"notes": ["Those differ slightly, which adds to the error of any difference between the runs, and can by itself fail a check.", "The cell given is the layer's magnetic one, with 2 times the area of its chemical cell.", "The shortest contact between the crystal's layers is Ca–Ca, which may be partly a chemical bond, unlike those in the van der Waals crystals of our tests.", "The remaining notes are on the crystal's structure and ground state.", "Only some starts reach its moments, and DFT often gives such a metal moments that the real one lacks, so this one's may not be real.", "In its magnetic order, a distortion strains the crystal by up to 0.3%, which is averaged out in the structure that is given."]}, "run_times": {"this_property": ["r²SCAN+rVV10 single point, 3 runs (8 atoms, 1,008 k-points, spin-polarised): 58 to 95 s each on 16 vCPUs (AMD EPYC), summing to 3.7 min.", "r²SCAN+rVV10 single point, 2 runs (8 atoms, 112 k-points, spin-polarised, cell with vacuum): 94 s each on 16 vCPUs.", "r²SCAN+rVV10 relaxation in a fixed cell, 6 runs (8 atoms, 112 k-points, spin-polarised, cell with vacuum): from 2.0 min (3 steps) to 4.5 min (4 steps) on 16 vCPUs (AMD EPYC), summing to 21 min.", "r²SCAN+rVV10 single point with band energies (8 atoms, 112 k-points, bands at 120 k-points, spin-polarised, cell with vacuum): 91 s on 16 vCPUs (AMD EPYC).", "Together these used 7.9 vCPU-hours."]}}